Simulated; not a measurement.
{"formula": "AlAs", "space_group": "P4_2/mnm", "property": "infrared spectrum", "method": {"name": "r²SCAN, from the harmonic vibrations at Γ and the Born charges", "program": "dft", "known_error": "In our tests of r²SCAN on 200 measured infrared and Raman lines of 41 crystals, half of the frequencies were within 1.6% and nine in ten within 7%, soft ones worst, but no intensity was compared with a measurement."}, "notes": ["Only a few kinds of bond are examined in naming a mode's motion, so it may also stretch others.", "The lines are at their harmonic, transverse frequencies. Stability away from Γ wasn't calculated. Intensities are areas, averaged over directions and for a mole of the formula as it's written. A relative one has the largest as 100, and is null where symmetry forbids the line. Brackets give the direction of the field that is absorbed. Only the main shares of the kinetic energy are given.", "The remaining notes are on the crystal's structure and ground state.", "The gap in r²SCAN is typically 20 to 30% too narrow, by our tests."], "structure": {"cell": {"a": 6.894, "c": 4.034}, "sites": [["Al", "4f", 0.1722, 0.1722, 0], ["As", "4g", 0.1867, 0.8133, 0]], "relaxed_in": "r²SCAN", "starting_structure": "a calculated one from the Alexandria database"}, "values": {"infrared_active_lines": 4, "strongest_line_cm-1": 336, "its_intensity_km_per_mol": 293, "total_intensity_km_per_mol": 718, "highest_polar_longitudinal_frequency_cm-1": 415, "lines": [{"frequency_cm-1": 32, "symmetry": "B1g", "relative_intensity": null, "raman_active": true, "kinetic_energy": "As 78%, Al 22%"}, {"frequency_cm-1": 72, "symmetry": "Eg", "relative_intensity": null, "raman_active": true, "kinetic_energy": "As 75%, Al 25%"}, {"frequency_cm-1": 110, "symmetry": "B1u", "relative_intensity": null, "raman_active": false, "kinetic_energy": "As 73%, Al 27%"}, {"frequency_cm-1": 132, "symmetry": "A2g", "relative_intensity": null, "raman_active": false, "kinetic_energy": "As 74%, Al 26%"}, {"frequency_cm-1": 137, "symmetry": "A1g", "relative_intensity": null, "raman_active": true, "kinetic_energy": "As 76%, Al 24%"}, {"frequency_cm-1": 176, "symmetry": "Eu (⊥ c)", "relative_intensity": 2, "raman_active": false, "kinetic_energy": "As 91%"}, {"frequency_cm-1": 237, "symmetry": "B2g", "relative_intensity": null, "raman_active": true, "kinetic_energy": "As 100%"}, {"frequency_cm-1": 281, "symmetry": "A2g", "relative_intensity": null, "raman_active": false, "kinetic_energy": "Al 74%, As 26%", "motion": "stretches Al–As"}, {"frequency_cm-1": 286, "symmetry": "B1g", "relative_intensity": null, "raman_active": true, "kinetic_energy": "Al 78%, As 22%", "motion": "stretches Al–As"}, {"frequency_cm-1": 336, "symmetry": "Eu (⊥ c)", "relative_intensity": 100, "raman_active": false, "kinetic_energy": "Al 72%, As 28%", "motion": "stretches Al–As"}, {"frequency_cm-1": 341, "symmetry": "B1u", "relative_intensity": null, "raman_active": false, "kinetic_energy": "Al 73%, As 27%", "motion": "stretches Al–As"}, {"frequency_cm-1": 356, "symmetry": "Eg", "relative_intensity": null, "raman_active": true, "kinetic_energy": "Al 75%, As 25%", "motion": "stretches Al–As"}, {"frequency_cm-1": 359, "symmetry": "Eu (⊥ c)", "relative_intensity": 70, "raman_active": false, "kinetic_energy": "Al 92%", "motion": "stretches Al–As"}, {"frequency_cm-1": 372, "symmetry": "B2g", "relative_intensity": null, "raman_active": true, "kinetic_energy": "Al 100%", "motion": "stretches Al–As"}, {"frequency_cm-1": 378, "symmetry": "A1g", "relative_intensity": null, "raman_active": true, "kinetic_energy": "Al 76%, As 24%", "motion": "stretches Al–As"}, {"frequency_cm-1": 378, "symmetry": "A2u (∥ c)", "relative_intensity": 73, "raman_active": false, "kinetic_energy": "Al 74%, As 26%", "motion": "stretches Al–As"}]}, "measured": ["Measured on AlAs (cubic, F-43m): zone-centre LO phonon 403.7 cm⁻¹ (298 K, Raman scattering).", "Measured on AlAs (F-43m): zone-centre LO phonon 402 cm⁻¹ (300 K).", "Measured on AlAs (F-43m): zone-centre LO phonon 404.1 cm⁻¹ (Raman)."], "ground_state": {"method": "r²SCAN", "program": "dft", "energy_above_hull_meV_per_atom": 73, "magnetic_order": "none"}, "notes_on_the_results": {"notes": ["By symmetry, the optical modes are 2A1g + 2B1g + 2B2g + 2Eg, seen in Raman spectra alone; A2u + 3Eu, seen in infrared spectra alone; and 2A2g + 2B1u, seen in neither.", "The Born charges, as means over directions and each element's atoms, are 2.18 for Al and −2.18 for As. A line's dipole needn't follow from the mean Born charges, since their principal values run from 1.77 to 2.67 for Al.", "The remaining notes are on the crystal's structure and ground state.", "The crystal lies 73 meV per atom above another structure of this formula, a measured one (COD 1540257) in space group F-43m."]}, "run_times": {"this_property": ["r²SCAN DFPT Γ-point phonons, permittivity and Born charges with their ground state (8 atoms, 72 k-points, further k-points of its own for the field's response): 22 s on 16 vCPUs (Intel Xeon)."]}}